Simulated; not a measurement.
{"formula": "MgTi2Pt4Zn", "space_group": "R-3m", "property": "optical response and colour of a metal", "method": {"name": "r²SCAN", "program": "dft", "known_error": "In our tests on 21 metals, its reflectance near 633 nm missed the measured one by 4 percentage points in the median, but by 19 to 28 in copper, TiN and AuAl₂, and in an earlier test by 38 in VN."}, "notes": ["The spectrum is that of independent particles, without local fields or spin–orbit coupling. The free electrons' damping isn't calculated, but taken as 0.1 eV. The transitions between bands are smeared by 0.1 eV, and their lifetimes, which would smooth peaks and dips, are left out.", "A reflectance is a flat surface's at normal incidence, and the colour is that of its mirror reflection in daylight. They and ε are means over polarisations. The film is free-standing and has that mean ε, and the sunlight is AM1.5G. The sphere is far smaller than the wavelength, and a value for a range is a mean over photon energy.", "The lowest plasmon is taken as the first energy at which ε₁ rises through zero with an ε₂ under 2, or under 5 if that zero is sharp. The strongest peak of energy loss can lie far higher. Over 8 eV ε₁ often grazes zero, so the plasmon can be many eV wide, and another zero could have counted. Its energy hasn't been tested against measurement."], "structure": {"cell": {"a": 4.42, "c": 21.687}, "sites": [["Mg", "3a", 0, 0, 0], ["Ti", "6c", 0, 0, 0.2485], ["Pt", "6c", 0, 0, 0.1249], ["Pt", "6c", 0, 0, 0.3758], ["Zn", "3b", 0, 0, 0.5]], "relaxed_in": "r²SCAN", "starting_structure": "a calculated one from the Alexandria database"}, "values": {"unscreened_plasma_energy_of_free_electrons_eV": 5.17, "polarisation_of_plasmon_and_onset": "none, as they are those of the mean ε", "lowest_plasmon_eV": 11.79, "interband_onset_eV": null, "reflectance_percent": {"450 nm": 40, "550 nm": 44, "633 nm": 50, "650 nm": 49}, "permittivity_at_633_nm": {"ε1": -1.1, "ε2": 14}, "interband_ε2": {"0.5 eV": 80, "0.75 eV": 49, "1 eV": 22, "1.25 eV": 18, "1.5 eV": 14, "2 eV": 13, "3 eV": 12, "5 eV": 9.7}, "plasmonic_quality_−ε1/ε2_at_633_nm": 0.08, "colour_CIELAB": {"L*": 73, "a*": 1, "b*": 6, "C*": 6}, "sunlight_absorbed_by_an_opaque_piece_percent": 41, "daylight_through_a_10_nm_film_percent": 34, "width_of_hyperbolic_range_eV": 0.0, "absorption_of_a_small_sphere_in_water_um2_per_um3": {"400 to 700 nm": 17, "700 to 1350 nm": 7.0}, "mean_interband_ε2_from_800_to_2500_nm": 32}, "ground_state": {"method": "r²SCAN", "program": "dft", "energy_above_hull_meV_per_atom": 70, "magnetic_order": "none"}, "notes_on_the_results": {"notes": ["The free electrons' plasma energy is 5.17 eV (5.2 across c and 5.1 along c). The mean ε₁ first rises through zero at 2.11 eV, but with an ε₂ of 12 that is too damped to count as a plasmon. The lowest zero that is sharp, or has little loss, is the plasmon at 11.79 eV.", "Up to 8 eV, the mean ε₂ of the transitions between bands has a local peak of 21 at 3.9 eV. It is already over 1 at 0.3 eV, the lowest energy that is looked at, so no onset is given. A clear window, in which it stays under 1 just above the plasmon, is looked for only where the plasmon lies under 5 eV.", "Between 0.5 and 5 eV, a small sphere of it in water absorbs with its most prominent peak at 2.50 eV, where its cross-section for each volume is 20 μm² per μm³ and ε is 0.75 + 12i for the polarisation that absorbs most. By 5 eV that cross-section has risen further, to 55. The sphere's plasmon needs ε₁ near −3.5 and a small ε₂."]}, "run_times": {"this_property": ["r²SCAN single point with independent-particle optics (8 atoms, 500 k-points, 128 bands, k·p interpolation between the k-points): 2.0 min on 4 vCPUs (Intel Xeon)."]}}